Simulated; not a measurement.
{"formula": "NaH2Cl", "space_group": "Cmcm", "property": "one free layer's structure and bands, and the energy to peel it off the crystal", "method": {"name": "r²SCAN+rVV10, with HSE06 for the gap that is marked so", "program": "dft", "known_error": "In our tests its exfoliation energies lay within the wide scatter of measurements for three crystals and 35% under the one measurement for a fourth, the gaps of 11 monolayers were on average a fifth narrower than tunnelling spectra give on a substrate (which itself narrows them), and the ionisation energies of three dichalcogenides were within 0.15 eV of the usual values on a substrate, so that with the narrow gaps their affinities came out 0.4 to 0.6 eV too large, while wide-gap BN's ionisation energy was 1.5 eV too small. Those tests were all without HSE06."}, "notes": ["X lies along the layer's a, and Y along its b.", "The layer's values leave out spin–orbit coupling.", "The shortest contact between the crystal's layers is H–H.", "The layer was relaxed with about 14 Å of vacuum between its images, keeping its symmetry, and wasn't tested for distortions or unstable vibrations. Its cell is converged to about 0.3% by its stress, with any steps made between relaxations in fixed cells.", "The space group and the ground state are the bulk crystal's, as are the sizes of the errors in the later notes, though their warnings about the method hold for the layer too.", "The remaining notes are on the crystal's structure and ground state.", "The gap in r²SCAN+rVV10 is typically 20 to 30% too narrow, by our tests."], "caution": "Some of these results are doubtful; see the notes after them.", "structure": {"free_layer": {"layer_group_in_its_standard_setting": "pmmn", "cell": {"a": 4.272, "b": 5.266, "gamma": 90.0}, "columns": ["element", "x", "y", "height_Å"], "atoms": [["Na", 0.75, 0.25, -0.629], ["Na", 0.25, 0.75, 0.629], ["H", 0.25, 0.1791, -2.489], ["H", 0.25, 0.3209, -2.489], ["H", 0.75, 0.6791, 2.489], ["H", 0.75, 0.8209, 2.489], ["Cl", 0.75, 0.75, -1.031], ["Cl", 0.25, 0.25, 1.031]], "relaxed_in": "r²SCAN+rVV10"}, "bulk_crystal": {"cell": {"a": 4.29, "b": 10.924, "c": 5.31}, "sites": [["Na", "4c", 0, 0.1855, 0.25], ["H", "8f", 0, 0.4411, 0.6798], ["Cl", "4c", 0, 0.8467, 0.25]], "relaxed_in": "r²SCAN+rVV10", "starting_structure": "a calculated one from the Alexandria database"}}, "values": {"exfoliation_energy_meV_per_Å2": 7.4, "exfoliation_energy_meV_per_atom": 21, "exfoliation_energy_without_relaxing_the_layer_meV_per_Å2": 10.8, "layer_band_gap_eV": 6.77, "layer_gap_is_direct": false, "layer_least_direct_gap_eV": 6.88, "layer_valence_top_at": "Γ", "layer_conduction_bottom_at": "a point 0.7 of the way from Γ to Y", "layer_band_gap_hse06_eV": 7.35, "layer_ionisation_energy_eV": 7.2, "layer_electron_affinity_eV": 0.42, "layer_magnetic_order": "none", "layer_thickness_between_outermost_nuclei_Å": 4.98, "layer_strain_when_freed_percent": {"least": -0.8, "greatest": -0.4}, "layer_spacing_in_the_crystal_Å": 5.46, "shortest_contact_between_layers_Å": 2.3}, "ground_state": {"method": "r²SCAN+rVV10", "program": "dft", "energy_above_hull_meV_per_atom": 78, "magnetic_order": "none"}, "notes_on_the_results": {"notes": ["Where the edges lie is less sure than the gap, since other valleys may come close.", "In HSE06, by the DFT code, at the same positions and without spin–orbit coupling, the layer's gap is 7.35 eV, indirect by 0.10 eV. The crystal's gap in HSE06 is 7.09 eV."]}, "run_times": {"this_property": ["r²SCAN+rVV10 single point, 9 runs (8 atoms): from 6 s (150 k-points) to 8 s (30 k-points, cell with vacuum) on 4 vCPUs (Intel Xeon), summing to 60 s.", "r²SCAN+rVV10 relaxation in a fixed cell, 4 runs (8 atoms, 30 k-points, cell with vacuum): from 11 s (4 steps) to 18 s (7 steps) on 4 vCPUs (Intel Xeon), summing to 58 s.", "r²SCAN+rVV10 relaxation in a fixed cell (8 atoms, 150 k-points, 7 steps): 5 s on 16 vCPUs (AMD EPYC).", "r²SCAN+rVV10 single point with band energies (8 atoms, 30 k-points, bands at 52 k-points, cell with vacuum): 4 s on 16 vCPUs (AMD EPYC).", "r²SCAN+rVV10 single point with band energies, 2 runs (8 atoms, 30 k-points, cell with vacuum): 9 s (bands at 8 k-points) and 14 s (bands at 20 k-points) on 4 vCPUs (Intel Xeon).", "HSE06 single point with band energies, 2 runs (8 atoms): 5 s (48 k-points, bands at 6 k-points) and 12 s (18 k-points, bands at 2 k-points, cell with vacuum) on 16 vCPUs.", "Together these used 16 vCPU-minutes."]}}